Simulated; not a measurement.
{"formula": "ErAu2", "space_group": "I4/mmm", "property": "relaxed structure and ground state", "method": {"name": "PBEsol", "program": "our DFT code", "in_general": "The crystal is relaxed with density functional theory in our DFT code, a plane-wave PAW code, using PBEsol, a GGA functional, with spin. DFT starts from a learned potential's guess (PET-MAD or PET-OMat) where that lies near the starting structure, and from the starting structure too where the guess goes far. A few collinear magnetic orders are tried wherever a moment survives, and the relaxation keeps the starting symmetry unless such an order lowers it. All this is at 0 K, for perfectly ordered crystals, without zero-point energy, spin–orbit coupling, a Hubbard U or long-range dispersion forces.", "caveats": ["Holding 4f in the core can leave false steps in formation energy against La and Lu, which keep it in the valence. We haven't measured them in PBEsol. A frozen 4f shell overstates the lanthanides' contraction. In our r²SCAN tests against measured cells, insulators' volumes were typically 2% too large with Pr or Nd and 1 to 2% too small with Dy to Tm, against 0.5% too large with Y, La or Lu.", "Our PAW files hold the 4f electrons of Er in the core, as those of a trivalent ion, so its 4f moments and levels are left out unless a method treats that shell by name."]}, "notes": ["Er is calculated as trivalent, with its 4f electrons held in the core, so their moment and levels are left out. Its PAW file is pslibrary's, regenerated by Quantum ESPRESSO 7.5's atomic code with an added f projector that was set by agreement with VASP.", "Holding 4f in the core can leave false steps in formation energy against La and Lu, which keep it in the valence. We haven't measured them in PBEsol. A frozen 4f shell overstates the lanthanides' contraction. In our r²SCAN tests against measured cells, insulators' volumes were typically 2% too large with Pr or Nd and 1 to 2% too small with Dy to Tm, against 0.5% too large with Y, La or Lu."], "structure": {"cell": {"a": 3.648, "c": 8.869}, "sites": [["Er", "2a", 0, 0, 0], ["Au", "4e", 0, 0, 0.3345]], "relaxed_in": "PBEsol", "starting_structure": "a measured one from the Crystallography Open Database", "before_relaxation": {"space_group": "I4/mmm", "cell": {"a": 3.662, "c": 8.92}, "sites": [["Er", "2a", 0, 0, 0], ["Au", "4e", 0, 0, 0.333]]}}, "values": {"volume_Å3_per_atom": 19.67, "density_g_per_cm3": 15.79, "formation_energy_eV_per_atom": -0.904, "band_gap_eV": 0.0, "magnetic_order_without_4f_moments": "none"}, "measured": ["Measured at an unlisted temperature: a = 3.662 Å and c = 8.920 Å (Atoji, The Journal of Chemical Physics, 1972; COD 1510393). The relaxed volume is 1.3% smaller. In the measured cell, the relaxed fractional coordinates put every atom within 0.02 Å of its measured place."], "notes_on_the_results": {"notes": ["Relaxed ErAu₂: space group I4/mmm, 3 atoms in the primitive cell, 19.67 Å³ per atom, 15.79 g/cm³", "Neighbours: Er has 10 Au at 2.97 Å and 4 Er at 3.65 Å. Au has 5 Au (1 at 2.93 and 4 at 2.98 Å) and 5 Er at 2.97 Å.", "Formation energy: −0.904 eV per atom, from hcp Er (space group P6_3/mmc) and fcc Au (space group Fm-3m).", "Magnetism: no moments. No lower state came from starting with parallel spins. Er's 4f moment is left out, since its 4f electrons are held in the core.", "Band gap (PBEsol): none, so it is a metal. The density of states at the Fermi level, averaged over about 0.1 eV, is 0.33 per eV per atom."]}, "run_times": {"this_calculation": ["Our DFT code, PBEsol single point, 4 runs (3 atoms): from 3 s (147 k-points, spin-polarised) to 6 s (512 k-points, spin-polarised, light settings) on 4 vCPUs (Intel Xeon), summing to 15 s.", "Our DFT code, PBEsol relaxation, 2 runs (3 atoms): 13 s (600 k-points, 6 steps) and 36 s (3,888 k-points, 4 steps) on 4 vCPUs (Intel Xeon).", "Our DFT code, PBEsol single point with band energies (3 atoms, 864 k-points, bands at 336 k-points): 10 s on 4 vCPUs (Intel Xeon).", "Together these used 4.9 vCPU-minutes."]}}